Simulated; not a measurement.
{"formula": "BaB2Se6", "space_group": "Cmce", "property": "lattice thermal conductivity", "of": {"temperature_K": 300}, "method": {"name": "the phonons' Boltzmann equation with three-phonon, four-phonon and isotope scattering, and wave-like tunnelling between branches, on forces from r²SCAN", "program": "The DFT code, phono3py 4.13 and FourPhonon 1.3, with our own scripts for the force constants", "known_error": "In our test of r²SCAN near 300 K on 7 crystals with such strongly damped phonons, it was typically a factor of 1.4 from the measured value, and mostly too low."}, "notes": ["The conductivity is a mean over directions, for the perfect lattice as it is at 0 K, whether or not that survives to this temperature.", "The force constants were fitted to the forces in 78 randomly displaced supercells, with Born charges found by perturbation theory with r²SCAN.", "The strongest bonds set the cubic forces' share, which says little of a loosely held atom.", "The carriers' medians are weighted by the heat that each mode carries, and that of the free path needn't be the product of the other two. These medians follow whichever modes still carry the heat, so more scattering can raise them.", "The carriers' speed along a direction is only its part that way, and the figures that name no direction are of the mean.", "Branches are counted from the lowest at each wavevector.", "The phonons' mesh has 350 wavevectors, and a listed mode's share of the heat is that of all its equivalent wavevectors together. The modes nearest Γ also stand for the longer waves that the mesh misses, so their shares, and those of the lowest frequencies, depend on the mesh. The four-phonon rates are sampled at random, so the lifetime and share of a mode that is scattered mostly that way can be far off.", "Tunnelling between branches is in the conductivity, and is left out of the shares of the heat and of the medians.", "The grains' walls are taken to scatter every phonon. The values by axis within one grain have the bulk crystal's tunnelling.", "An element's sites are numbered in the order in which the structure lists them.", "Wavevectors q are in the reciprocal axes of the conventional cell.", "The remaining notes are on the crystal's structure and ground state.", "The gap in r²SCAN is typically 20 to 30% too narrow, by our tests."], "caution": "Some of these results are doubtful; see the notes after them.", "structure": {"cell": {"a": 11.398, "b": 7.715, "c": 10.515}, "sites": [["Ba", "4a", 0, 0, 0], ["B", "8d", 0.3867, 0, 0], ["Se", "8f", 0, 0.0993, 0.3634], ["Se", "16g", 0.208, 0.1853, 0.5921]], "relaxed_in": "r²SCAN", "starting_structure": "a measured one from the Crystallography Open Database"}, "values": {"conductivity_W_per_m_K": 0.47, "conductivity_by_axis_W_per_m_K": {"a": 0.61, "b": 0.65, "c": 0.16}, "isotopically_pure_conductivity_W_per_m_K": 0.49, "conductivity_in_100_nm_grains_W_per_m_K": 0.45, "conductivity_by_axis_within_one_100_nm_grain_W_per_m_K": {"a": 0.59, "b": 0.62, "c": 0.14}, "frequency_below_which_heat_is_carried_in_100_nm_grains_cm-1": {"50%": 45, "90%": 168}, "percent_of_heat_by_the_lowest_three_branches_in_100_nm_grains": 21, "lattice_thermal_diffusivity_mm2_per_s": 0.34, "isochoric_heat_capacity_MJ_per_m3_K": 1.39, "heat_carriers": {"median_free_path_nm": 2.3, "median_speed_km_per_s": 1.3, "median_lifetime_ps": 1.9, "percent_of_heat_capacity_that_carries_half_the_heat": 3.0}, "heat_carriers_along_the_best_direction": {"median_speed_km_per_s": 1.4, "median_lifetime_ps": 1.8, "percent_of_heat_capacity_that_carries_half_the_heat": 1.1}, "heat_carriers_along_the_worst_direction": {"median_speed_km_per_s": 0.87, "median_lifetime_ps": 3.8, "percent_of_heat_capacity_that_carries_half_the_heat": 0.27}, "frequency_below_which_heat_is_carried_cm-1": {"50%": 42, "90%": 165}, "percent_of_heat_by_frequency_cm-1": {"0 to 20": 16, "20 to 40": 33, "40 to 60": 17, "60 to 80": 8, "80 to 100": 7, "100 to 120": 4, "120 to 140": 3, "140 to 160": 2, "160 to 180": 5, "180 to 200": 2, "over 200": 3}, "percent_of_heat_by_branch": {"1": 5, "2": 6, "3": 11, "4": 10, "5": 11, "6": 9, "7 to 54": 48}, "modes_that_carry_the_most_heat": [{"branch": 4, "at": "q = (0, 1/7, 1/5)", "equivalent_wavevectors": 4, "frequency_cm-1": 25, "speed_km_per_s": 3.5, "lifetime_ps": 7.5, "percent_of_heat": 4.6}, {"branch": 5, "at": "q = (1/5, 0, 0)", "equivalent_wavevectors": 2, "frequency_cm-1": 19, "speed_km_per_s": 3.2, "lifetime_ps": 11, "percent_of_heat": 3.0}, {"branch": 2, "at": "q = (0, 0, 1/5)", "equivalent_wavevectors": 2, "frequency_cm-1": 7, "speed_km_per_s": 1.1, "lifetime_ps": 55, "percent_of_heat": 2.1}, {"branch": 5, "at": "q = (0, 1/7, 0)", "equivalent_wavevectors": 2, "frequency_cm-1": 24, "speed_km_per_s": 3.7, "lifetime_ps": 4.6, "percent_of_heat": 1.9}, {"branch": 6, "at": "q = (1/5, 1/7, 0)", "equivalent_wavevectors": 4, "frequency_cm-1": 35, "speed_km_per_s": 3.6, "lifetime_ps": 2.8, "percent_of_heat": 1.8}, {"branch": 6, "at": "q = (1/5, 1/7, 1/5)", "equivalent_wavevectors": 8, "frequency_cm-1": 36, "speed_km_per_s": 3.4, "lifetime_ps": 1.7, "percent_of_heat": 1.8}, {"branch": 8, "at": "q = (0, 2/7, 1/5)", "equivalent_wavevectors": 4, "frequency_cm-1": 46, "speed_km_per_s": 3.2, "lifetime_ps": 2.9, "percent_of_heat": 1.2}, {"branch": 3, "at": "q = (0, 1/7, 1/5)", "equivalent_wavevectors": 4, "frequency_cm-1": 18, "speed_km_per_s": 2.5, "lifetime_ps": 3.6, "percent_of_heat": 1.1}], "heat_capacity_weighted_anharmonic_linewidth_percent_of_frequency": 7.1, "that_linewidth_without_four_phonon_scattering_percent": 4.5, "cubic_forces_at_classical_thermal_displacements_percent_of_harmonic": 17, "four_phonon_percent_of_heat_carrying_phonons_scattering": 27, "tunnelling_percent_of_conductivity": 30}, "ground_state": {"method": "r²SCAN", "program": "dft", "energy_above_hull_meV_per_atom": 4, "magnetic_order": "none"}, "notes_on_the_results": {"notes": ["The conductivity would be 43% higher without four-phonon scattering, and 2% lower in the relaxation-time approximation.", "Our own correction for the longest sound waves, which phono3py's mesh samples poorly, gives 6% of the conductivity.", "Tunnelling isn't calculated again for the mean values without four-phonon scattering, with one isotope of each element and in grains, but is held at 0.14 W/(m K).", "By the fitted force constants, the lowest optical mode at Γ is 8 cm⁻¹, with 60% of its kinetic energy on Ba and 40% on Se (26% on Se2 and 13% on Se1); and the lowest mode of the waves that double the cell, at q = (0, 0, 1/2), is 13 cm⁻¹, moving the atoms mostly along b, with 75% of its kinetic energy on Se (50% on Se2 and 25% on Se1) and 22% on Ba. Under 40 cm⁻¹ the fit can be off by tens of cm⁻¹, and can hide a weak instability.", "At 300 K its phonons are strongly damped. Heat then also shifts their frequencies, which is left out, and can change the value by a third or more.", "In its harmonic spectrum, by frozen waves, a mode at Γ or on the zone's boundary is too soft, beside the calculation's noise, to be sure of its frequency or that it's real."]}, "run_times": {"this_property": ["Drawing of randomly displaced supercells: 2 s on 4 vCPUs (AMD EPYC).", "r²SCAN single point, 82 runs: from 11 s (54 atoms, 6 k-points) to 49 s (90 atoms, 2×2×2 k-mesh) on 16 vCPUs (AMD EPYC), summing to 36 min.", "r²SCAN DFPT permittivity and Born charges with their ground state (18 atoms, 32 k-points, further k-points of its own for the field's response): 66 s on 16 vCPUs (AMD EPYC).", "phono3py and FourPhonon, phonon Boltzmann transport with three-phonon scattering and randomly sampled four-phonon processes, after a fit of force constants to given forces (18 atoms, 350 three-phonon q-points): 3.0 min on 16 vCPUs (Intel Xeon).", "Together these used 11 vCPU-hours."]}}